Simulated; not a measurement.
{"formula": "Y2O3", "space_group": "Ia-3", "property": "an insulator's quasiparticle gap, with spin–orbit coupling", "method": {"name": "G₀W₀ with spin–orbit coupling, starting from the crystal as relaxed in r²SCAN", "program": "dft", "run_in": "G₀W₀ with spin–orbit coupling", "as_run": ["G₀W₀ from r²SCAN, by the DFT code, on the structure that r²SCAN relaxed in the DFT code, with the screening's full dependence on frequency and without phonons. Each band edge is then moved as spin–orbit coupling moves it in r²SCAN."], "by_quantity": ["band gap, least direct gap: G₀W₀ from r²SCAN, plus r²SCAN's shift by spin–orbit coupling"], "in_general": "One step of many-body perturbation theory corrects the band edges, usually r²SCAN's. With elements beyond Ni, each then moves as spin–orbit coupling moves it in r²SCAN. Excitons and phonons are left out. On 23 heavy-atom crystals it missed measured gaps by 0.2 eV on average and 0.9 at worst, mostly too wide. Beyond those, CsF's was 0.8 too narrow. Copper's filled d levels make gaps about 1 eV too narrow, probably partly because our basis is incomplete. The DFT code calculates the quasiparticle levels, and r²SCAN's with and without the coupling. Our own scripts extrapolate the first in plane waves and k-points, interpolate them onto the crystal's denser bands, and add the coupling's effect.", "caveats": ["No parameter was fitted to measurement, but r²SCAN is G₀W₀'s usual start here because it came nearest to measured gaps in tests, which may have included this crystal."]}, "notes": ["G₀W₀ from r²SCAN, by the DFT code, on the structure that r²SCAN relaxed in the DFT code, with the screening's full dependence on frequency and without phonons. Each band edge is then moved as spin–orbit coupling moves it in r²SCAN."], "structure": {"cell": {"a": 10.61}, "sites": [["Y", "8a", 0, 0, 0], ["Y", "24d", 0.2825, 0, 0.25], ["O", "48e", 0.0983, 0.1408, 0.6299]], "relaxed_in": "r²SCAN", "starting_structure": "a measured one from the Crystallography Open Database"}, "values": {"band_gap_by_G₀W₀_plus_r²SCAN's_shift_by_spin–orbit_coupling_in_eV": 6.19, "least_direct_gap_by_G₀W₀_plus_r²SCAN's_shift_by_spin–orbit_coupling_in_eV": 6.22, "excess_of_the_least_direct_gap_over_the_band_gap_by_G₀W₀_plus_r²SCAN's_shift_by_spin–orbit_coupling_in_eV": 0.02}, "notes_on_the_results": {"notes": ["Band gap in G₀W₀, with spin–orbit coupling: 6.19 eV, indirect, from a point near k = (0.53, 0, 0) to Γ. The least direct gap is 6.22 eV, at Γ. Other k-points, in another valley or along a flat band, lie so near an edge in energy that whether the gap is direct is too close to tell. Taken at face value, the valence band is 0.02 eV lower at H than at a point near k = (0.53, 0, 0). Here k is in the reciprocal axes of the conventional cell. Without the coupling the band gap is 6.21 eV. The steps and the error that follow are of that gap.", "In r²SCAN, G₀W₀'s two edge states lie 4.69 eV apart. With bare exact exchange in place of r²SCAN's exchange and correlation they would lie 13.7 eV apart, so screening takes back 7.5 eV. The quasiparticles' weights Z are 0.77 at the top and 0.84 at the bottom.", "Convergence: 8 k-points, with the screening and the empty bands cut off at 100 eV, give an unconverged 5.64 eV. Extrapolating the mesh, from 2 and 8 points, changes that by +0.01 eV. Extrapolating the basis, by runs with harder PAW files and cutoffs of up to 260 eV on a coarser mesh, and by a remainder that is fitted to higher cutoffs in small cells, changes it by +0.56 eV. The numerical error is about ±0.09 eV, mostly from the basis."], "on_the_method": {"caveats": ["The numerical error is about ±0.09 eV, mostly from the basis."], "uncertainty_of_the_calculation": {"band gap": "0.09 eV"}}}, "run_times": {"this_calculation": ["G₀W₀@r²SCAN quasiparticle energies with their ground state, 2 runs (40 atoms, 1,516 bands, 100 eV screening cutoff): 4.0 min (1 k-point) and 12 min (2 k-points) on 4 vCPUs (AMD EPYC).", "G₀W₀@r²SCAN quasiparticle energies with their ground state, 3 runs (40 atoms): from 4.7 min (1 k-point, 1,619 bands, 105 eV screening cutoff) to 13 min (2×2×2 k-mesh, 1,516 bands, 100 eV screening cutoff) on 16 vCPUs, summing to 24 min.", "G₀W₀@r²SCAN quasiparticle energies with their ground state (40 atoms, 1 k-point, 5,845 bands, 260 eV screening cutoff): 20 min on 60 vCPUs (AMD EPYC).", "r²SCAN+SOC single point with band energies (40 atoms, 3×3×3 k-mesh, with a search for the band edges over many further k-points): 25 min on 16 vCPUs (Intel Xeon).", "r²SCAN single point with band energies (40 atoms, 3×3×3 k-mesh, bands at 1 k-point): 10 s on 4 vCPUs (AMD EPYC).", "Together these used 33 vCPU-hours."]}}